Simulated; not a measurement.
{"formula": "AsPSe4", "space_group": "C2/c", "property": "orbital make-up of the electronic states", "method": {"name": "r²SCAN+rVV10, with Löwdin's projections of the states", "program": "our DFT code", "known_error": "In our tests on 61 crystals, our DFT code and VASP agreed within 0.05 eV on a centre and 1 point on a share nine times in ten, but another choice of orbitals often changes a share by 10 to 60% of itself, and typically moves a centre by 0.1 eV, or by 0.3 for an early metal's d and 0.7 for a metal's p."}, "notes": ["Our DFT code projects the states on free atoms' orbitals, made orthogonal by Löwdin's method, and our own script averages over energy, so counts and shares are approximate.", "A shell's centre is the mean energy of the middle 80% of its filled states, over all its element's atoms, and its marks are the means around their 10% and 90% points. Its count includes its share of the bonds, so a formally empty shell has one too.", "Energies are from the valence-band top, and states are counted down to −17 eV. A shell may have gaps between its marks, so its centre is a mean and needn't be a level. Weight in a distant band can pull a mark far out, and the centre too.", "The shares of the highest filled and the lowest empty state are means over any states that are degenerate with them. Those within 0.3 eV can differ, since a flatter band nearby can outweigh that state.", "The rest of the states lies in shells that aren't named, such as most elements' outer s, or in no orbital, as between the atoms.", "These states are calculated without spin–orbit coupling, which would split Se 4p."], "caution": "The crystal's structure or ground state is in some doubt; see the notes after the results.", "structure": {"cell": {"a": 6.422, "b": 12.097, "c": 9.537, "beta": 107.27}, "sites": [["As", "4e", 0, 0.1365, 0.25], ["P", "4e", 0, 0.6035, 0.25], ["Se", "8f", 0.0854, 0.3051, 0.5772], ["Se", "8f", 0.2047, -0.001, 0.1528]], "relaxed_in": "r²SCAN+rVV10", "starting_structure": "a calculated one from the Alexandria database"}, "values": {"filled_shells": {"As 4s": {"electrons_per_atom": 1.9, "centre_eV": -10.46, "lower_mark_eV": -14.9, "upper_mark_eV": -2.8}, "As 4p": {"electrons_per_atom": 2.7, "centre_eV": null, "lower_mark_eV": null, "upper_mark_eV": -2.2}, "P 3p": {"electrons_per_atom": 3.0, "centre_eV": null, "lower_mark_eV": null, "upper_mark_eV": -3.5}, "Se 4p": {"electrons_per_atom": 4.3, "centre_eV": -2.75, "lower_mark_eV": -6.8, "upper_mark_eV": -0.7}}, "shares_within_0.3_eV_of_the_valence_band_top_percent": {"Se 4p": 88, "As 4s": 7, "As 4p": 2, "P 3p": 1, "the rest": 3}, "shares_within_0.3_eV_of_the_conduction_band_bottom_percent": {"Se 4p": 40, "As 4p": 38, "P 3p": 7, "the rest": 14}, "shares_of_the_highest_filled_state_percent": {"Se 4p": 89, "As 4s": 7, "As 4p": 1, "the rest": 3}, "shares_of_the_lowest_empty_state_percent": {"As 4p": 44, "Se 4p": 32, "P 3p": 12, "the rest": 12}}, "ground_state": {"method": "r²SCAN+rVV10", "program": "our DFT code", "energy_above_hull_meV_per_atom": 112, "magnetic_order": "none"}, "notes_on_the_results": {"notes": ["Part of As 4p lies far down, among the s bands, which pull its lower mark down to −10.2 eV, and can pull its centre too, which comes out at −4.08 eV, so neither is given as a value.", "Part of P 3p lies far down, among the s bands, which pull its lower mark down to −13.7 eV, and can pull its centre too, which comes out at −6.93 eV, so neither is given as a value.", "The remaining notes are on the crystal's structure and ground state.", "At its size, the gap in r²SCAN+rVV10 is typically 20 to 40% too narrow, by our tests, and can be under half the real one."]}, "run_times": {"this_property": ["Our DFT code, r²SCAN+rVV10 single point with density of states (12 atoms, 75 k-points, 600-point k-mesh for the density of states): 32 s on 16 vCPUs (AMD EPYC)."]}}